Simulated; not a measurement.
{"formula": "Zr2Ni2Sn", "space_group": "P4_2/mnm", "property": "plasma frequency and Fermi velocity", "method": {"name": "r²SCAN", "program": "The DFT code and BoltzTraP2 26.3.1", "known_error": "In our tests on 28 metals, its plasma frequencies missed the measured ones by 13% in the median and were mostly too high, most of all in the magnets Fe and FeSn, at 1.7 and 2.6 times the measured."}, "notes": ["BoltzTraP2 interpolated the bands from 1045 irreducible k-points. The sums over the Fermi surface are at 300 K, without spin–orbit coupling. The plasma frequency is Drude's, unscreened. All electrons are taken to have one mean free path λ, which isn't calculated. Correlations that make electrons heavier are left out."], "structure": {"cell": {"a": 7.067, "c": 6.82}, "sites": [["Zr", "4f", 0.1556, 0.1556, 0], ["Zr", "4g", 0.3178, 0.6822, 0], ["Ni", "8j", 0.3743, 0.3743, 0.215], ["Sn", "4d", 0, 0.5, 0.25]], "relaxed_in": "r²SCAN", "starting_structure": "a calculated one from the Materials Project"}, "values": {"plasma_frequency_eV": 2.39, "rms_fermi_velocity_1e5_m_per_s": 2.66, "resistivity_times_mean_free_path_1e-16_ohm_m2": 25.1, "lowest_plasma_frequency_eV": 2.17, "highest_plasma_frequency_eV": 2.78, "resistivity_times_mean_free_path_along_best_axis_1e-16_ohm_m2": 18.5, "resistivity_times_mean_free_path_along_worst_axis_1e-16_ohm_m2": 30.7}, "ground_state": {"method": "r²SCAN", "program": "dft", "energy_above_hull_meV_per_atom": 37, "magnetic_order": "none"}, "notes_on_the_results": {"notes": ["The plasma frequency is 2.17 eV in the ab plane and 2.78 along c, with a root mean square of 2.39. On their own k-mesh, these sums have 0.53 states per eV and atom at the Fermi level.", "The resistivity times λ is 30.7 × 10⁻¹⁶ Ω m² in the ab plane and 18.5 along c, with a harmonic mean of 25.1."]}, "run_times": {"this_property": ["r²SCAN single point with band energies, 10 runs (20 atoms, 128 k-points): from 14 s (bands at 36 k-points) to 72 s (bands at 522 k-points) on 16 vCPUs (AMD EPYC), summing to 7.5 min.", "BoltzTraP2, band interpolation and Boltzmann transport, 5 runs (20 atoms, 9 bands): from 3 s (36 irreducible k-points) to 14 s (1,045 irreducible k-points) on 4 vCPUs (Intel Xeon), summing to 27 s.", "Together these used 2.0 vCPU-hours."]}}